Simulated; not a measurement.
{"material": "3 layers of GaSe, stacked as AbbA BccB AbbA", "series": ["3 layers of GaSe: the stacking changes", "GaSe in alternating (ABA) stacking: the number of layers changes"], "method": "Plane-wave PAW DFT in VASP, with static nuclei and a dipole correction, for a free-standing stack. It's relaxed in r²SCAN+rVV10 at 480 eV and 12×12 k-points, and again in each of rev-vdW-DF2, optB86b-vdW and LDA, on that method's own lattice. The lattice is the lone layer's. HSE06-D3(BJ) gives single points on the r²SCAN+rVV10 structures, at 350 eV and 6×6 k-points. Levels are generalised Kohn–Sham ones, on the mesh and the lines of symmetry, or for HSE06 on its mesh and at the main method's edges and valleys. Spin–orbit coupling is left out unless it's named, and starts with spin were tried in r²SCAN+rVV10. Each layer's type of structure is assumed, and it may never have been made in that form. The stacking is chosen, and keeps its threefold symmetry. It needn't be the lowest. The FFT grids are set by hand, so that compared runs share them, and VASP warns wherever one is under its accurate size.", "definitions": "A stacking's letters are its planes' sites from the bottom, with capitals for the anions and a space between layers. Two layers are parallel if the sites run the same way from the first plane of each to its second. The binding energy is against the layers alone on the same lattice, per area of one interface, and a spacing is between the facing planes of atoms. The potential's step is the electrostatic potential in the vacuum above less that below, and so is positive where the dipole points up. An electron's vacuum level is that much higher below than above. The polarisation is the dipole per area, which is ε₀ times the step. The moved electrons are those that cross the middle of a gap as the layers are put together.", "known_errors": ["Against measurements, r²SCAN+rVV10's mean absolute error, as a share of their mean, is 16% for the steps of BN's and four dichalcogenides' parallel stacks of 2 to 6 layers (chiefly Wang et al., arXiv:2108.07659, and Cao et al., arXiv:2407.20303; 14 values, mostly too low; 18% in changes between like cases, with 13 of 16 the right way; mark met); 0.3% for hexagonal layers' lattice constants, against their bulk crystals' (11 values, mostly too high; 2.2% in changes between like cases, with 53 of 53 the right way; mark met); 1.6% for the distances between layers' middles, against their bulk crystals' (13 values, mostly too high; 3.4% in changes between like cases, with 67 of 67 the right way; mark met). The marks are our own, and were set beforehand.", "r²SCAN+rVV10's steps are 10% off measured ones in bilayers and 20% in thicker stacks, for BN and dichalcogenides. It puts MoS₂'s above those of WS₂, MoSe₂ and WSe₂, where the one study of all four puts it lowest.", "The LDA has no long-range dispersion. Its binding energies in an early sample of bilayers differ from r²SCAN+rVV10's by 34% (144 cases, mostly below, and 50% at worst).", "Band edges and gaps weren't checked against measurements. These methods' gaps, HSE06's included, are usually under a free layer's quasiparticle gap."], "layers": [{"layer": "GaSe", "structure": "of GaSe's type", "r²SCAN+rVV10": {"own_lattice_constant_A": 3.751, "strain_percent": 0.0, "size_of_its_own_step_V": 0.0}}], "each_layer_against_the_one_below": ["parallel", "parallel"], "lattice_constant_A": {"r²SCAN+rVV10": 3.751, "rev-vdW-DF2": 3.783, "optB86b-vdW": 3.773, "LDA": 3.706}, "binding_energy_meV_per_A2": {"r²SCAN+rVV10": 14.96, "LDA": 8.9}, "spacings_from_the_bottom_A": {"r²SCAN+rVV10": [3.306, 3.306], "rev-vdW-DF2": [3.219, 3.219], "optB86b-vdW": [3.218, 3.218], "LDA": [3.096, 3.096]}, "potential's_step_mV": {"r²SCAN+rVV10": 0.0, "rev-vdW-DF2": 0.0, "optB86b-vdW": 0.0, "LDA": 0.0, "HSE06-D3(BJ)": 0.0}, "methods_agree_on_its_sign": "too small to tell", "polarisation_pC_per_m": {"r²SCAN+rVV10": 0.0, "rev-vdW-DF2": 0.0, "optB86b-vdW": 0.0, "LDA": 0.0, "HSE06-D3(BJ)": 0.0}, "rise_of_the_mean_potential_at_the_atoms_from_each_layer_to_the_next_mV": {"r²SCAN+rVV10": [-11.8, 11.8], "rev-vdW-DF2": [-15.1, 15.1], "rev-vdW-DF2 with spin–orbit coupling": [-15.1, 15.1], "optB86b-vdW": [-14.9, 14.9], "LDA": [-23.9, 23.9], "HSE06": [-8.1, 8.1]}, "electrons_moved_up_across_each_gap_1e12_per_cm2": {"r²SCAN+rVV10": [0.62, -0.62]}, "gap_eV": {"r²SCAN+rVV10": 1.824, "rev-vdW-DF2": 1.143, "rev-vdW-DF2 with spin–orbit coupling": 1.126, "optB86b-vdW": 1.23, "LDA": 1.316, "HSE06": 2.239}, "valence_and_conduction_edges_against_the_vacuum_above_eV": {"r²SCAN+rVV10": [-5.565, -3.742], "rev-vdW-DF2": [-5.501, -4.358], "rev-vdW-DF2 with spin–orbit coupling": [-5.479, -4.353], "optB86b-vdW": [-5.47, -4.24], "LDA": [-5.405, -4.089], "HSE06": [-5.805, -3.566]}, "their_places": {"r²SCAN+rVV10": ["0.11 of the way from Γ to K, with 25%, 51% and 25% on the layers from the bottom", "Γ, with 29%, 41% and 29% on the layers from the bottom"], "rev-vdW-DF2 with spin–orbit coupling": ["0.14 of the way from Γ to K, with 25%, 50% and 25% on the layers from the bottom", "Γ, with 31%, 38% and 31% on the layers from the bottom"], "HSE06": ["0.12 of the way from Γ to M, with 24%, 51% and 24% on the layers from the bottom", "Γ, with 29%, 41% and 29% on the layers from the bottom"]}, "r²SCAN+rVV10_structure": {"cell_A": [[3.2484, -1.8754, 0.0], [3.2484, 1.8754, 0.0], [0.0, 0.0, 35.0]], "fractional_positions": {"Se": "0.0000 0.0000 0.2016; 0.0000 0.0000 0.3376; 0.3333 0.3333 0.4320; 0.3333 0.3333 0.5680; 0.0000 0.0000 0.6624; 0.0000 0.0000 0.7984", "Ga": "0.3333 0.3333 0.2349; 0.3333 0.3333 0.3044; 0.6667 0.6667 0.4653; 0.6667 0.6667 0.5347; 0.3333 0.3333 0.6956; 0.3333 0.3333 0.7651"}}, "run_times": ["r²SCAN+rVV10 relaxation in VASP, 3 runs (4 atoms): 202 to 407 s each on 8 vCPUs (AMD EPYC).", "r²SCAN+rVV10 relaxation in VASP, 2 runs (12 atoms): 868 to 1,985 s each on 16 vCPUs (AMD EPYC).", "r²SCAN+rVV10 single point and bands in VASP (12 atoms): 793 s on 32 vCPUs (AMD EPYC).", "rev-vdW-DF2 relaxation in VASP, 2 runs (4 atoms): 92 to 240 s each on 8 vCPUs (AMD EPYC, Intel Xeon).", "rev-vdW-DF2 relaxation in VASP (12 atoms): 612 s on 16 vCPUs (AMD EPYC).", "rev-vdW-DF2 single point and bands in VASP (12 atoms): 311 s on 16 vCPUs (AMD EPYC).", "rev-vdW-DF2 single point and bands with spin–orbit coupling in VASP (12 atoms): 1,420 s on 32 vCPUs (Intel Xeon).", "optB86b-vdW relaxation in VASP, 2 runs (4 atoms): 97 to 213 s each on 8 vCPUs (AMD EPYC).", "optB86b-vdW relaxation in VASP (12 atoms): 747 s on 16 vCPUs (AMD EPYC).", "optB86b-vdW single point and bands in VASP (12 atoms): 321 s on 16 vCPUs (AMD EPYC).", "LDA relaxation in VASP, 2 runs (4 atoms): 68 to 106 s each on 8 vCPUs (AMD EPYC).", "LDA relaxation in VASP (12 atoms): 377 s on 16 vCPUs (AMD EPYC).", "LDA single point and bands in VASP (12 atoms): 184 s on 16 vCPUs (AMD EPYC).", "r²SCAN+rVV10 single points with spin in VASP (12 atoms): 1,793 s on 16 vCPUs (AMD EPYC).", "r²SCAN+rVV10 single points of the layers, together and alone, in VASP (12 atoms): 978 s on 16 vCPUs (AMD EPYC).", "HSE06-D3(BJ) single point in VASP (12 atoms): 932 s on 32 vCPUs (AMD EPYC)."]}